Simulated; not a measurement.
{"formula": "La2PdZn4Ga3", "space_group": "P-4m2", "property": "plasma frequency and Fermi velocity", "method": {"name": "r²SCAN", "program": "The DFT code and BoltzTraP2 26.3.1", "known_error": "In our tests on 28 metals, its plasma frequencies missed the measured ones by 13% in the median and were mostly too high, most of all in the magnets Fe and FeSn, at 1.7 and 2.6 times the measured."}, "notes": ["BoltzTraP2 interpolated the bands from 270 irreducible k-points. The sums over the Fermi surface are at 300 K, without spin–orbit coupling. The plasma frequency is Drude's, unscreened. All electrons are taken to have one mean free path λ, which isn't calculated. Correlations that make electrons heavier are left out."], "values": {"plasma_frequency_eV": 4.23, "rms_fermi_velocity_1e5_m_per_s": 6.17, "resistivity_times_mean_free_path_1e-16_ohm_m2": 18.3, "lowest_plasma_frequency_eV": 4.13, "highest_plasma_frequency_eV": 4.29, "resistivity_times_mean_free_path_along_best_axis_1e-16_ohm_m2": 17.6, "resistivity_times_mean_free_path_along_worst_axis_1e-16_ohm_m2": 19.7}, "structure": {"cell": {"a": 4.364, "c": 10.221}, "sites": [["La", "2g", 0, 0.5, 0.2483], ["Pd", "1a", 0, 0, 0], ["Zn", "1c", 0.5, 0.5, 0.5], ["Zn", "1d", 0, 0, 0.5], ["Zn", "2g", 0, 0.5, 0.8751], ["Ga", "1b", 0.5, 0.5, 0], ["Ga", "2g", 0, 0.5, 0.6333]], "relaxed_in": "r²SCAN", "starting_structure": "a calculated one from the Alexandria database"}, "ground_state": {"method": "r²SCAN", "program": "dft", "energy_above_hull_meV_per_atom": 34, "magnetic_order": "none"}, "notes_on_the_results": {"notes": ["The plasma frequency is 4.29 eV in the ab plane and 4.13 along c, with a root mean square of 4.23. On their own k-mesh, these sums have 0.35 states per eV and atom at the Fermi level.", "The resistivity times λ is 17.6 × 10⁻¹⁶ Ω m² in the ab plane and 19.7 along c, with a harmonic mean of 18.3."]}, "run_times": {"this_property": ["r²SCAN single point with band energies (10 atoms, 256 k-points, bands at 50 k-points): 34 s on 4 vCPUs (AMD EPYC).", "r²SCAN single point with band energies, 4 runs (10 atoms, 256 k-points): from 13 s (bands at 115 k-points) to 34 s (bands at 320 k-points) on 16 vCPUs (AMD EPYC), summing to 86 s.", "BoltzTraP2, band interpolation and Boltzmann transport, 3 runs (10 atoms, 5 bands): from 5 s (115 irreducible k-points) to 6 s (270 irreducible k-points) on 4 vCPUs (AMD EPYC), summing to 17 s.", "Together these used 26 vCPU-minutes."]}}